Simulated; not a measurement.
{"formula": "ZnGa2SiAs4", "space_group": "I-42m", "property": "relaxed structure and formation energy", "method": {"name": "r²SCAN", "program": "dft", "known_error": "On compounds other than oxides and halides in our tests, it missed measured formation enthalpies by 0.06 eV per atom and volumes by 1.6% on average. Its competing phases and elements may have used one too. Put on one zero, their energies agreed within 0.13 meV per atom in nine of ten, but about one magnetic run in fifty ended in another state."}, "notes": ["A learned potential took the relaxation's first steps, and DFT finished it. No distortion of lower symmetry was looked for, except any that an order of spins or orbitals brings, so the crystal may be unstable against one.", "The hull is built from a list of measured and predicted phases of these elements, in the same method. Most of those were relaxed by a learned potential and then loosely by DFT, which in a few left the potential's cell as it was.", "Our list of phases has no other structure of this formula, so none was compared.", "The gap in r²SCAN is typically 20 to 30% too narrow, by our tests."], "values": {"formation_energy_eV_per_atom": -0.366, "energy_above_hull_meV_per_atom": 1, "cohesive_energy_eV_per_atom": 3.28, "band_gap_eV": 1.28, "gap_is_direct": true, "least_direct_gap_eV": 1.28, "density_g_per_cm3": 5.0, "volume_Å3_per_atom": 22.1, "magnetic_order": "none", "dimensions_of_bonding": 3, "is_polar": false, "nearest_neighbours_Å": {"Si–As": 2.37, "Ga–As": 2.45, "Zn–As": 2.45}, "neighbours": {"Zn": "4 As at 2.45 Å [ZnAs₄ tetrahedron]", "Ga": "4 As at 2.45 Å [GaAs₄ tetrahedron]", "Si": "4 As at 2.37 Å [SiAs₄ tetrahedron]", "As": "1 Si at 2.37 Å, 2 Ga at 2.45 Å and 1 Zn at 2.45 Å"}, "shortest_distances_of_other_pairs_Å": {"Zn–Ga": 3.96, "Ga–Si": 3.96, "Zn–Si": 3.99, "Ga–Ga": 3.99}, "lowest_mixture_of_other_formulas": [{"formula": "GaAs", "space_group": "F-43m", "share_of_atoms": 0.5, "formation_energy_eV_per_atom": -0.454, "structure_is_from": "the Materials Project"}, {"formula": "ZnSiAs2", "space_group": "I-42d", "share_of_atoms": 0.5, "formation_energy_eV_per_atom": -0.279, "structure_is_from": "the Materials Project"}], "energy_above_that_mixture_meV_per_atom": 1}, "structure": {"cell": {"a": 5.637, "c": 11.126}, "sites": [["Zn", "2a", 0, 0, 0], ["Ga", "4d", 0, 0.5, 0.25], ["Si", "2b", 0, 0, 0.5], ["As", "8i", 0.2435, 0.2435, 0.3781]], "relaxed_in": "r²SCAN", "before_relaxation": {"source": "a calculated one from the Alexandria database", "space_group": "I-42m", "cell": {"a": 5.712, "c": 11.266}, "sites": [["Zn", "2a", 0, 0, 0], ["Ga", "4d", 0, 0.5, 0.25], ["Si", "2b", 0, 0, 0.5], ["As", "8i", 0.2433, 0.2433, 0.3784]]}}, "notes_on_the_results": {"notes": ["Through its 4 As, Zn shares corners with 8 Ga and 4 Si. Through its 4 As, Ga shares corners with 4 Zn, 4 Ga (Ga–As–Ga 109°) and 4 Si. Through its 4 As, Si shares corners with 4 Zn and 8 Ga.", "The formation energy is relative to hcp Zn, α-Ga, diamond Si and black As (not its usual form).", "No moments survive from a start with parallel spins.", "The band gap is direct, at Γ."]}, "run_times": {"relaxation_and_ground_state": ["The learned potential PET-MAD, first guess at the structure, which DFT may not use (8 atoms): 12 s on 4 vCPUs (AMD EPYC).", "r²SCAN single point, 2 runs (8 atoms): 14 s (245 k-points) and 19 s (75 k-points, spin-polarised) on 4 vCPUs (Intel Xeon).", "r²SCAN relaxation (8 atoms, 75 k-points, 4 steps): 11 s on 4 vCPUs (Intel Xeon Platinum 8488C).", "r²SCAN single point with band energies, 2 runs (8 atoms, 75 k-points): 8 s (bands at 21 k-points) and 11 s (bands at 38 k-points) on 4 vCPUs (Intel Xeon 6975P-C).", "Together these used 5.0 vCPU-minutes."]}}